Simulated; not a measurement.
{"formula": "YbAu2Si2", "space_group": "I4/mmm", "property": "Bader charges", "method": {"name": "r²SCAN, with Bader's analysis of the density", "program": "our DFT code", "known_error": "In our tests on over 100 crystals, our DFT code's and VASP's mean charges of an element differed by 0.01 e in the median, and by about 0.3 e at most, in perchlorates, where our DFT code's match a calculation with all the electrons."}, "notes": ["A Bader charge is not an oxidation state: in a salt it's usually smaller, and in an alloy it also counts how the atoms share the space.", "Our own script averages the atoms' charges, and gives any maximum of the density on a bond between two like atoms of a non-metal or metalloid to those atoms.", "Electrons between the atoms, as in an electride, count as an atom's unless the density has a maximum there.", "The values leave out spin–orbit coupling.", "The remaining notes are on the crystal's structure and ground state.", "r²SCAN binds trivalent Yb too weakly, by about 0.6 eV for each Yb atom beyond its usual error, and divalent YbCl₂ by 0.4, in our tests against measurement. It also puts Yb's filled 4f levels too high, which narrows the gap of a compound of divalent Yb or closes it."], "caution": "The crystal's structure or ground state is in some doubt; see the notes after the results.", "structure": {"cell": {"a": 4.281, "c": 10.079}, "sites": [["Yb", "2a", 0, 0, 0], ["Au", "4d", 0, 0.5, 0.25], ["Si", "4e", 0, 0, 0.3868]], "relaxed_in": "r²SCAN", "starting_structure": "a calculated one from the Materials Project"}, "values": {"mean_charges_e": {"Yb": 1.51, "Au": -0.91, "Si": 0.16}, "mean_basin_volumes_Å3": {"Yb": 16.1, "Au": 22.2, "Si": 15.9}}, "ground_state": {"method": "r²SCAN", "program": "our DFT code", "energy_above_hull_meV_per_atom": 0, "magnetic_order": "none"}, "notes_on_the_results": {"notes": ["The remaining notes are on the crystal's structure and ground state.", "Spin–orbit coupling takes the ground state's density of states at the Fermi level from 0.41 to 0.60 per eV per atom. So large a change may come from a sharp peak, and is then unreliable."]}, "run_times": {"this_property": ["Our DFT code, r²SCAN single point with Bader charges (5 atoms, 972 k-points): 19 s on 4 vCPUs (AMD EPYC)."]}}